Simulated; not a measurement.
{"formula": "BiCoO(AsO4)", "space_group": "P-1", "property": "surface energy and band edges", "of": {"face": "(0 1 0)", "termination": "O, with As at 1.64 Å beneath it as cut"}, "method": {"name": "r²SCAN+U (U = 2.3 eV on Co) on a slab", "program": "dft"}, "notes": ["The cut isn't flat, but goes round some atoms.", "The cut breaks 5.8 Bi–O (2.39 Å) and 5.8 Co–O (2.26 Å) bonds per nm², for the two new faces together.", "In the slab, the orbitals that have a U started from the crystal's own filling. The free atoms were slightly shaken. The outer ions' other fillings weren't searched, and one may lie lower.", "The slab is bare and stoichiometric. A learned potential (PET-OMat) chose its cut and starting positions, from which r²SCAN+U relaxed it.", "The values leave out spin–orbit coupling.", "The remaining notes are on the crystal's structure and ground state.", "In our tests on oxides, the gap in r²SCAN with a U missed measured ones by 0.5 eV on average, and was about as often too wide as too narrow.", "With spin–orbit coupling a gap in r²SCAN+U is usually too narrow, so it needn't be nearer the real one than the gap without.", "r²SCAN+U can choose the wrong magnetic order, or give one to a crystal that really has none."], "caution": "Some of these results are doubtful; see the notes after them.", "structure": {"cell": {"a": 5.266, "b": 6.844, "c": 6.865, "alpha": 110.08, "beta": 108.23, "gamma": 96.34}, "sites": [["Bi", "2i", 0.0892, 0.2609, 0.0271], ["Co", "2i", 0.3343, 0.8721, 0.7292], ["As", "2i", 0.3456, 0.3164, 0.6113], ["O", "2i", 0.0855, 0.2782, 0.3713], ["O", "2i", 0.2282, 0.1579, 0.7243], ["O", "2i", 0.2689, 1.0047, 0.0455], ["O", "2i", 0.3673, 0.7445, 0.4237], ["O", "2i", 0.4271, 0.5794, 0.7903]], "relaxed_in": "r²SCAN+U (U = 2.3 eV on Co)", "starting_structure": "a calculated one from the Materials Project", "slab": {"atoms": 64, "thickness_A": 12.5, "surface_cell": {"a": 5.27, "b": 13.08, "gamma": 94.3}}}, "values": {"surface_energy_J_per_m2": null, "ionisation_energy_eV": null, "electron_affinity_eV": null}, "ground_state": {"method": "r²SCAN+U", "program": "dft", "energy_above_hull_meV_per_atom": 0, "magnetic_order": "antiferromagnetic"}, "notes_on_the_results": {"notes": ["The slab, or the cell that it's set against, may not have kept the crystal's state of spins and orbitals. So its figures are unreliable, and none is given as a value.", "The remaining notes are on the crystal's structure and ground state.", "The ground state's band edges weren't searched for again with spin–orbit coupling, so its gap with that may be too wide."], "on_the_method": {"known_error": "None applies, since it gives no value."}}, "run_times": {"this_property": ["The learned potential PET-OMat, first guess at the structure, which DFT may not use (32 atoms): 12 s on 4 vCPUs (AMD EPYC).", "The learned potential PET-OMat, screening and relaxations of candidate slabs, 4 runs: from 2.1 min (at most 96 atoms, 1 face) to 9.1 min (at most 96 atoms, 10 faces) on 16 vCPUs (AMD EPYC), summing to 22 min.", "r²SCAN+U relaxation in a fixed cell, 9 runs (spin-polarised): from 95 s (32 atoms, 30 k-points, 6 steps) to 15 min (160 atoms, 6 k-points, cell with vacuum, 6 steps) on 16 vCPUs (AMD EPYC), summing to 51 min.", "r²SCAN+U single point, 11 runs (spin-polarised): from 19 s (32 atoms, 32 k-points) to 5.6 min (160 atoms, 6 k-points, cell with vacuum) on 16 vCPUs (AMD EPYC), summing to 16 min.", "r²SCAN+U single point with band energies, 4 runs (spin-polarised): from 11 s (32 atoms, 16 k-points, bands at 1 k-point) to 24 min (160 atoms, 6 k-points, bands at 17 k-points, cell with vacuum) on 16 vCPUs, summing to 30 min.", "HSE06 single point with band energies (32 atoms, 16 k-points, bands at 5 k-points, spin-polarised): 1.8 min on 16 vCPUs (AMD EPYC).", "HSE06 single point, unfinished (96 atoms, 4 k-points, spin-polarised, cell with vacuum): 5.0 h on 32 vCPUs (AMD EPYC).", "HSE06 single point (64 atoms, 3 k-points, spin-polarised, cell with vacuum): 2.8 h on 16 vCPUs (AMD EPYC).", "Together these used 237 vCPU-hours.", "These runs were for 4 cuts of its faces together."]}}